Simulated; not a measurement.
{"formula": "CdSiAs2", "space_group": "I-42d", "property": "relaxed structure and ground state", "method": {"name": "PBE0", "program": "dft", "in_general": "The crystal is relaxed with density functional theory in a plane-wave PAW code, using PBE0, a hybrid functional with a quarter of exact exchange, with spin. DFT starts from a learned potential's guess (PET-MAD or PET-OMat) where that lies near the starting structure, and from the starting structure too where the guess goes far. A few collinear magnetic orders are tried wherever a moment survives, and the relaxation keeps the starting symmetry unless such an order lowers it. All this is at 0 K, for perfectly ordered crystals, without zero-point energy, spin–orbit coupling, a Hubbard U or long-range dispersion forces. Here r²SCAN relaxes each crystal first and searches its magnetic orders. PBE0 then relaxes it again on a coarser k-mesh, and its energy is corrected to the usual mesh by the change that r²SCAN shows between the two. In HSE06, where we tested it, that leaves an error of about 2 meV per atom in an insulator, and up to 20 in a metal. Where both functionals give a crystal no moments and a gap of over 0.15 eV, and r²SCAN shows that the coarser mesh displaces its structure, that is corrected in the same way.", "caveats": ["PBE0 is meant for wide gaps. In our tests, those that it put under 5 eV were 0.5 eV too wide on average, though ZnO's and AgCl's were a little too narrow."]}, "structure": {"cell": {"a": 5.913, "c": 10.948}, "sites": [["Cd", "4a", 0, 0, 0], ["Si", "4b", 0, 0, 0.5], ["As", "8d", 0.2909, 0.25, 0.125]], "relaxed_in": "PBE0", "starting_structure": "a calculated one from the Materials Project", "before_relaxation": {"space_group": "I-42d", "cell": {"a": 5.915, "c": 10.983}, "sites": [["Cd", "4a", 0, 0, 0], ["Si", "4b", 0, 0, 0.5], ["As", "8d", 0.2907, 0.25, 0.125]]}}, "values": {"volume_Å3_per_atom": 23.92, "density_g_per_cm3": 5.04, "formation_energy_eV_per_atom": -0.193, "band_gap_eV": 2.04, "least_direct_gap_eV": 2.04, "magnetic_order": "none"}, "notes_on_the_results": {"notes": ["Relaxed CdSiAs₂: space group I-42d, 8 atoms in the primitive cell, 23.92 Å³ per atom, 5.04 g/cm³", "Neighbours: Cd has 4 As at 2.65 Å [CdAs₄ tetrahedron, angles 105 to 118°]. Si has 4 As at 2.36 Å [SiAs₄ tetrahedron]. As has 2 Si at 2.36 Å (117° apart) and 2 Cd at 2.65 Å.", "Formation energy: −0.193 eV per atom, from hcp Cd (space group P6_3/mmc), Si (space group Fd-3m) and grey As (space group R-3m).", "Magnetism: no moments.", "r²SCAN had relaxed the crystal to 23.94 Å³ per atom.", "Band gap (PBE0): 2.04 eV, direct, at Γ. On this structure r²SCAN's gap is 1.10 eV, and direct. PBE0 is meant for wide gaps. In our tests, those that it put under 5 eV were 0.5 eV too wide on average, though ZnO's and AgCl's were a little too narrow."]}, "run_times": {"this_calculation": ["r²SCAN single point, 4 runs (8 atoms): from 10 s (32 k-points) to 18 s (75 k-points, spin-polarised) on 4 vCPUs, summing to 60 s.", "r²SCAN relaxation (8 atoms, 75 k-points, 5 steps): 21 s on 4 vCPUs (Intel Xeon).", "PBE0 relaxation (8 atoms, 32 k-points, 4 steps): 37 s on 16 vCPUs (Intel Xeon).", "r²SCAN single point with band energies, 2 runs (8 atoms, 75 k-points): 10 s (bands at 14 k-points) and 18 s (bands at 49 k-points) on 4 vCPUs.", "PBE0 single point with band energies (8 atoms, 75 k-points, bands at 4 k-points): 70 s on 16 vCPUs (Intel Xeon).", "Together these used 36 vCPU-minutes."]}}